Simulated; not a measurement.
{"material": "β-Al₁.₂₅In₀.₅Ga₀.₂₅O₃/β-Ga₂O₃ on β-Ga₂O₃(001)", "family": "junctions of β-Ga₂O₃'s alloys", "design": {"substrate": "beta-Ga2O3", "face": "001", "first": "beta-Al1.25In0.5Ga0.25O3", "second": "beta-Ga2O3"}, "junction": "β-Al₁.₂₅In₀.₅Ga₀.₂₅O₃/β-Ga₂O₃ on β-Ga₂O₃(001)", "structure": "β-gallia", "substrate": "β-Ga₂O₃", "face": "(001)", "method": {"program": "dft", "version": "0.2.0 for most permittivities and relaxations of superlattices", "settings": "PAW at 520 eV. Each layer is relaxed in r²SCAN as a strained bulk crystal. Its band edges are those of a dielectric-dependent hybrid, which is PBE0 with its share of exact exchange set once to the inverse of the layer's electronic permittivity in r²SCAN. r²SCAN adds the shifts from a finer k-mesh and from spin–orbit coupling. The potentials at the atoms of an r²SCAN superlattice line up the two layers, whose middles are held while the interfaces relax, and the barriers are the mean of its two interfaces'."}, "check_against_measurements": {"summary": "The barrier for electrons was compared with 10 measured junctions of β-(Al,Ga)₂O₃ on β-Ga₂O₃ (Bhuiyan et al., 2020, 2021 and 2023; Wakabayashi et al., 2018), each a valence offset from photoemission plus measured gaps, with up to 52% Al, which was rounded to eighths. Its mean error was 0.07 eV in a value and 0.12 eV in a change between two junctions, but nine of the ten come from one laboratory and are uncertain by 0.15 to 0.2 eV, and four are on (100), which isn't offered here since its calculated value depends by up to 0.2 eV on where the alloy's cell is cut. The barrier for holes, on which the type of alignment rests, failed its check, and the face's effect, alloys with In or more Al, other substrates and the gaps are unchecked.", "properties": {"barrier for electrons": {"bar": "met", "least_change_taken_as_resolved": "0.2 eV"}}, "failed": {"barrier for holes": "an error in a change of 0.133 eV, against a bar of 0.06 and 0.125 for predicting no change"}}, "warnings": "An alloy is one small ordered cell, the interfaces are undoped, and the atoms don't vibrate. Whether a layer could be grown, or would relax its strain, separate or take another structure, is untested.", "definitions": "The barrier for electrons is the second layer's conduction edge less the first's, and that for holes is the first's valence edge less the second's. Of the four methods, the last is the result, and the only one that the check against measurements speaks of. The substrate only sets the lattice in the plane. Strain is positive under tension, against a lattice that in an alloy is interpolated linearly between calculated ones.", "barriers_from_the_first_layer_into_the_second_eV": {"r²SCAN": {"electrons": -0.388, "holes": 0.128}, "HSE06": {"electrons": -0.288, "holes": 0.103}, "dielectric-dependent hybrid": {"electrons": -0.412, "holes": -0.144}, "that hybrid with spin–orbit coupling": {"electrons": -0.412, "holes": -0.145}}, "calculated_alignment": "straddling (type I)", "layers": [{"material": "β-Al₁.₂₅In₀.₅Ga₀.₂₅O₃", "is_an_ordered_model_of_an_alloy": true, "strains_along_the_cell_vectors_in_the_plane_percent": [-0.69, -0.43], "principal_strains_in_the_plane_percent": [-0.69, -0.43], "strain_along_the_growth_percent": 0.92, "mean_bonds_A": {"In–O": 2.135, "Al–O": 1.969, "Al–O in tetrahedra": 1.781, "Ga–O in tetrahedra": 1.822}, "electronic_permittivity_r2scan": 3.32, "share_of_exact_exchange": 0.301, "orbitals_of_the_edges_r2scan": {"valence": {"O 2p": 0.969, "Al 3p": 0.018}, "conduction": {"O 2s": 0.272, "O 2p": 0.116, "In 5s": 0.272, "In 5p": 0.021, "Al 3s": 0.169, "Al 3p": 0.009, "Ga 4s": 0.139}}, "gap_eV": {"r²SCAN": 3.283, "HSE06": 4.355, "dielectric-dependent hybrid": 5.596, "that hybrid with spin–orbit coupling": 5.597}, "structure_before_relaxing_A": {"symbols": ["O", "O", "O", "O", "O", "O", "O", "O", "O", "O", "O", "O", "In", "Al", "In", "Al", "Al", "Al", "Al", "Ga"], "cell": [[12.254, 0.0, 0.0], [0.0, 3.039, 0.0], [-1.306911, 0.0, 5.666721]], "positions": [[1.87815, 0.0, 0.623339], [8.00515, 1.5195, 0.623339], [5.742108, 0.0, 1.456347], [11.869108, 1.5195, 1.456347], [9.562938, 0.0, 2.476357], [3.435938, 1.5195, 2.476357], [1.384151, 0.0, 3.190364], [7.511151, 1.5195, 3.190364], [5.204981, 0.0, 4.210374], [-0.922019, 1.5195, 4.210374], [9.068939, 0.0, 5.043382], [2.941939, 1.5195, 5.043382], [7.67727, 0.0, 1.77935], [1.55027, 1.5195, 1.77935], [3.269819, 0.0, 3.887371], [9.396819, 1.5195, 3.887371], [10.883223, 0.0, 1.161678], [4.756223, 1.5195, 1.161678], [0.063865, 0.0, 4.505043], [6.190865, 1.5195, 4.505043]]}, "structure_after_relaxing_A": {"symbols": ["O", "O", "O", "O", "O", "O", "O", "O", "O", "O", "O", "O", "In", "Al", "In", "Al", "Al", "Al", "Al", "Ga"], "cell": [[12.254, 0.0, 0.0], [0.0, 3.039, 0.0], [-1.25733, 0.0, 5.699802]], "positions": [[1.678451, -0.0, 0.550338], [8.138955, 1.5195, 0.585813], [5.563626, 0.0, 1.431339], [11.833098, 1.5195, 1.427798], [9.790646, -0.0, 2.593938], [3.294132, 1.5195, 2.249157], [1.210639, -0.0, 3.105833], [7.735974, 1.5195, 3.429571], [5.360716, 0.0, 4.21446], [-0.826198, 1.5195, 4.266295], [9.326272, -0.0, 5.14044], [2.916772, 1.5195, 5.178685], [7.698885, -0.0, 1.913306], [1.407946, 1.5195, 1.674383], [3.253232, 0.0, 3.8092], [9.605943, 1.5195, 4.008226], [10.952068, -0.0, 1.193914], [4.674655, 1.5195, 1.132131], [0.041026, -0.0, 4.501493], [6.309859, 1.5195, 4.591696]]}}, {"material": "β-Ga₂O₃", "is_an_ordered_model_of_an_alloy": false, "strains_along_the_cell_vectors_in_the_plane_percent": [0.0, 0.0], "principal_strains_in_the_plane_percent": [0.0, 0.0], "strain_along_the_growth_percent": -0.01, "mean_bonds_A": {"Ga–O": 1.998, "Ga–O in tetrahedra": 1.844}, "electronic_permittivity_r2scan": 3.77, "share_of_exact_exchange": 0.265, "orbitals_of_the_edges_r2scan": {"valence": {"O 2p": 0.986, "Ga 4p": 0.005, "Ga 3d": 0.007}, "conduction": {"O 2s": 0.318, "O 2p": 0.009, "Ga 4s": 0.66, "Ga 4p": 0.012}}, "gap_eV": {"r²SCAN": 3.023, "HSE06": 4.17, "dielectric-dependent hybrid": 5.04, "that hybrid with spin–orbit coupling": 5.041}, "structure_before_relaxing_A": {"symbols": ["O", "O", "O", "O", "O", "O", "O", "O", "O", "O", "O", "O", "Ga", "Ga", "Ga", "Ga", "Ga", "Ga", "Ga", "Ga"], "cell": [[12.254, 0.0, 0.0], [0.0, 3.039, 0.0], [-1.386625, 0.0, 5.641077]], "positions": [[1.869381, 0.0, 0.620518], [7.996381, 1.5195, 0.620518], [5.721621, 0.0, 1.449757], [11.848621, 1.5195, 1.449757], [9.528103, 0.0, 2.465151], [3.401103, 1.5195, 2.465151], [1.339272, 0.0, 3.175926], [7.466272, 1.5195, 3.175926], [5.145753, 0.0, 4.19132], [-0.981247, 1.5195, 4.19132], [8.997993, 0.0, 5.020559], [2.870993, 1.5195, 5.020559], [7.65224, 0.0, 1.771298], [1.52524, 1.5195, 1.771298], [3.215135, 0.0, 3.869779], [9.342135, 1.5195, 3.869779], [10.866882, 0.0, 1.156421], [4.739882, 1.5195, 1.156421], [0.000493, 0.0, 4.484656], [6.127493, 1.5195, 4.484656]]}, "structure_after_relaxing_A": {"symbols": ["O", "O", "O", "O", "O", "O", "O", "O", "O", "O", "O", "O", "Ga", "Ga", "Ga", "Ga", "Ga", "Ga", "Ga", "Ga"], "cell": [[12.254, 0.0, 0.0], [0.0, 3.039, 0.0], [-1.386338, 0.0, 5.640738]], "positions": [[1.861229, -0.0, 0.615715], [7.988229, 1.5195, 0.615715], [5.726313, -0.0, 1.445238], [11.853313, 1.5195, 1.445238], [9.524832, -0.0, 2.462098], [3.397832, 1.5195, 2.462098], [1.34283, -0.0, 3.178639], [7.46983, 1.5195, 3.178639], [5.141349, -0.0, 4.1955], [-0.985651, 1.5195, 4.1955], [9.006433, -0.0, 5.025023], [2.879433, 1.5195, 5.025023], [7.636168, -0.0, 1.773907], [1.509168, 1.5195, 1.773907], [3.231494, -0.0, 3.866831], [9.358494, 1.5195, 3.866831], [10.86025, -0.0, 1.157464], [4.73325, 1.5195, 1.157464], [0.007411, -0.0, 4.483274], [6.134411, 1.5195, 4.483274]]}}], "superlattice": {"thicknesses_A": {"β-Al₁.₂₅In₀.₅Ga₀.₂₅O₃": 14.2, "β-Ga₂O₃": 14.1}, "atoms_held": [1, 4, 7, 10, 13, 16, 19, 21, 23, 25, 26, 28, 31, 34, 37, 39, 41, 44, 46, 48, 51, 53, 54, 56, 58, 60, 63, 66, 69, 72, 75, 78, 80, 82, 85, 88, 91, 93, 95, 98], "structure_before_relaxing_A": {"symbols": ["O", "O", "O", "O", "O", "O", "O", "O", "O", "O", "O", "O", "O", "O", "O", "O", "O", "O", "O", "O", "O", "O", "O", "O", "O", "O", "O", "O", "O", "O", "In", "In", "In", "Al", "Al", "Al", "In", "In", "Al", "Al", "Al", "Al", "Al", "Al", "Al", "Al", "Al", "Al", "Ga", "Ga", "O", "O", "O", "O", "O", "O", "O", "O", "O", "O", "O", "O", "O", "O", "O", "O", "O", "O", "O", "O", "O", "O", "O", "O", "O", "O", "O", "O", "O", "O", "Ga", "Ga", "Ga", "Ga", "Ga", "Ga", "Ga", "Ga", "Ga", "Ga", "Ga", "Ga", "Ga", "Ga", "Ga", "Ga", "Ga", "Ga", "Ga", "Ga"], "cell": [[12.254, 0.0, 0.0], [0.0, 3.039, 0.0], [5.64483, 0.0, 28.35135]], "positions": [[1.678451, 0.0, 0.550338], [12.675121, 0.0, 6.25014], [11.417791, 0.0, 11.949942], [8.138955, 1.5195, 0.585813], [6.881625, 1.5195, 6.285615], [5.624295, 1.5195, 11.985417], [5.563626, 0.0, 1.431339], [4.306296, 0.0, 7.131141], [3.048966, 0.0, 12.830943], [11.833098, 1.5195, 1.427798], [10.575768, 1.5195, 7.1276], [9.318438, 1.5195, 12.827402], [9.790646, 0.0, 2.593938], [8.533316, 0.0, 8.29374], [7.275986, 0.0, 13.993542], [3.294132, 1.5195, 2.249157], [2.036802, 1.5195, 7.948959], [13.033472, 1.5195, 13.648761], [1.210639, 0.0, 3.105833], [12.207309, 0.0, 8.805635], [7.735974, 1.5195, 3.429571], [6.478644, 1.5195, 9.129373], [5.360716, 0.0, 4.21446], [4.103386, 0.0, 9.914262], [11.427802, 1.5195, 4.266295], [10.170472, 1.5195, 9.966097], [9.326272, 0.0, 5.14044], [8.068942, 0.0, 10.840242], [2.916772, 1.5195, 5.178685], [13.913442, 1.5195, 10.878487], [7.698885, 0.0, 1.913306], [6.441555, 0.0, 7.613108], [5.184225, 0.0, 13.31291], [1.407946, 1.5195, 1.674383], [12.404616, 1.5195, 7.374185], [11.147286, 1.5195, 13.073987], [3.253232, 0.0, 3.8092], [1.995902, 0.0, 9.509002], [9.605943, 1.5195, 4.008226], [8.348613, 1.5195, 9.708028], [10.952068, 0.0, 1.193914], [9.694738, 0.0, 6.893716], [8.437408, 0.0, 12.593518], [4.674655, 1.5195, 1.132131], [3.417325, 1.5195, 6.831933], [14.413995, 1.5195, 12.531735], [12.295026, 0.0, 4.501493], [11.037696, 0.0, 10.201295], [6.309859, 1.5195, 4.591696], [5.052529, 1.5195, 10.291498], [10.278735, 0.0, 17.685589], [8.892397, 0.0, 23.326327], [4.151735, 1.5195, 17.685589], [15.019397, 1.5195, 23.326327], [14.143819, 0.0, 18.515112], [12.757481, 0.0, 24.15585], [8.016819, 1.5195, 18.515112], [6.630481, 1.5195, 24.15585], [5.688338, 0.0, 19.531972], [16.556, 0.0, 25.17271], [11.815338, 1.5195, 19.531972], [10.429, 1.5195, 25.17271], [11.146674, 0.0, 14.607775], [9.760336, 0.0, 20.248513], [8.373998, 0.0, 25.889251], [5.019674, 1.5195, 14.607775], [15.887336, 1.5195, 20.248513], [14.500998, 1.5195, 25.889251], [14.945193, 0.0, 15.624636], [13.558855, 0.0, 21.265374], [12.172517, 0.0, 26.906112], [8.818193, 1.5195, 15.624636], [7.431855, 1.5195, 21.265374], [6.045517, 1.5195, 26.906112], [6.556277, 0.0, 16.454159], [5.169939, 0.0, 22.094897], [16.037601, 0.0, 27.735635], [12.683277, 1.5195, 16.454159], [11.296939, 1.5195, 22.094897], [9.910601, 1.5195, 27.735635], [3.799674, 0.0, 18.843781], [14.667336, 0.0, 24.484519], [9.926674, 1.5195, 18.843781], [8.540336, 1.5195, 24.484519], [13.035338, 0.0, 15.295967], [11.649, 0.0, 20.936705], [10.262662, 0.0, 26.577443], [6.908338, 1.5195, 15.295967], [5.522, 1.5195, 20.936705], [16.389662, 1.5195, 26.577443], [7.023756, 0.0, 18.227338], [5.637418, 0.0, 23.868076], [13.150756, 1.5195, 18.227338], [11.764418, 1.5195, 23.868076], [9.811255, 0.0, 15.91241], [8.424917, 0.0, 21.553148], [7.038579, 0.0, 27.193886], [3.684255, 1.5195, 15.91241], [14.551917, 1.5195, 21.553148], [13.165579, 1.5195, 27.193886]]}, "structure_after_relaxing_A": {"symbols": ["O", "O", "O", "O", "O", "O", "O", "O", "O", "O", "O", "O", "O", "O", "O", "O", "O", "O", "O", "O", "O", "O", "O", "O", "O", "O", "O", "O", "O", "O", "In", "In", "In", "Al", "Al", "Al", "In", "In", "Al", "Al", "Al", "Al", "Al", "Al", "Al", "Al", "Al", "Al", "Ga", "Ga", "O", "O", "O", "O", "O", "O", "O", "O", "O", "O", "O", "O", "O", "O", "O", "O", "O", "O", "O", "O", "O", "O", "O", "O", "O", "O", "O", "O", "O", "O", "Ga", "Ga", "Ga", "Ga", "Ga", "Ga", "Ga", "Ga", "Ga", "Ga", "Ga", "Ga", "Ga", "Ga", "Ga", "Ga", "Ga", "Ga", "Ga", "Ga"], "cell": [[12.254, 0.0, 0.0], [0.0, 3.039, 0.0], [5.64483, 0.0, 28.35135]], "positions": [[1.727717, -0.0, 0.650405], [12.675121, 0.0, 6.25014], [11.453596, 0.0, 11.958653], [8.06971, 1.5195, 0.490343], [6.881625, 1.5195, 6.285615], [5.615399, 1.5195, 11.969769], [5.530032, -0.0, 1.424444], [4.306296, 0.0, 7.131141], [2.99306, -0.0, 12.781735], [11.846146, 1.5195, 1.420188], [10.575768, 1.5195, 7.1276], [9.352591, 1.5195, 12.869531], [9.774441, -0.0, 2.582666], [8.533316, 0.0, 8.29374], [7.211343, 0.0, 13.90699], [3.306874, 1.5195, 2.256832], [2.036802, 1.5195, 7.948959], [13.057143, 1.5195, 13.768695], [1.218166, -0.0, 3.127678], [12.207309, 0.0, 8.805635], [7.720323, 1.5195, 3.393014], [6.478644, 1.5195, 9.129373], [5.363671, -0.0, 4.233182], [4.103386, 0.0, 9.914262], [11.422533, 1.5195, 4.251357], [10.170472, 1.5195, 9.966097], [9.326272, 0.0, 5.14044], [8.087136, 0.0, 10.843256], [2.916772, 1.5195, 5.178685], [13.864544, 1.5195, 10.878584], [7.685442, 0.0, 1.840587], [6.441555, 0.0, 7.613108], [5.087833, -0.0, 13.264429], [1.416466, 1.5195, 1.746209], [12.404616, 1.5195, 7.374185], [11.211626, 1.5195, 13.095477], [3.282283, 0.0, 3.812662], [1.995902, 0.0, 9.509002], [9.58475, 1.5195, 3.998781], [8.348613, 1.5195, 9.708028], [10.951064, -0.0, 1.214836], [9.694738, 0.0, 6.893716], [8.461027, 0.0, 12.584959], [4.66353, 1.5195, 1.088018], [3.417325, 1.5195, 6.831933], [14.35399, 1.5195, 12.546653], [12.295026, 0.0, 4.501493], [11.048173, 0.0, 10.204468], [6.309859, 1.5195, 4.591696], [5.047823, 1.5195, 10.28164], [10.312168, 0.0, 17.690586], [8.892397, 0.0, 23.326327], [4.124731, 1.5195, 17.690337], [15.019397, 1.5195, 23.326327], [14.143819, 0.0, 18.515112], [12.766093, -0.0, 24.165865], [8.016819, 1.5195, 18.515112], [6.634384, 1.5195, 24.133151], [5.688338, 0.0, 19.531972], [16.561541, -0.0, 25.190938], [11.815338, 1.5195, 19.531972], [10.419035, 1.5195, 25.163271], [11.091365, 0.0, 14.497482], [9.760336, 0.0, 20.248513], [8.364055, -0.0, 25.893767], [5.006661, 1.5195, 14.766876], [15.887336, 1.5195, 20.248513], [14.52506, 1.5195, 25.897732], [14.874691, -0.0, 15.563234], [13.558855, 0.0, 21.265374], [12.137052, -0.0, 26.885695], [8.87819, 1.5195, 15.671787], [7.431855, 1.5195, 21.265374], [6.057881, 1.5195, 26.865271], [6.61419, 0.0, 16.456064], [5.169939, 0.0, 22.094897], [16.1315, 0.0, 27.839883], [12.657142, 1.5195, 16.405315], [11.296939, 1.5195, 22.094897], [9.904613, 1.5195, 27.738634], [3.799674, 0.0, 18.843781], [14.698245, 0.0, 24.488041], [9.926674, 1.5195, 18.843781], [8.531096, 1.5195, 24.48055], [12.944238, -0.0, 15.203795], [11.649, 0.0, 20.936705], [10.232757, -0.0, 26.564354], [6.999896, 1.5195, 15.313522], [5.522, 1.5195, 20.936705], [16.395814, 1.5195, 26.650227], [7.032422, 0.0, 18.232332], [5.637418, 0.0, 23.868076], [13.132122, 1.5195, 18.200095], [11.764418, 1.5195, 23.868076], [9.862669, 0.0, 15.907133], [8.424917, 0.0, 21.553148], [7.021776, -0.0, 27.203674], [3.584026, 1.5195, 15.957085], [14.551917, 1.5195, 21.553148], [13.136268, 1.5195, 27.120738]]}}, "run_times": ["r²SCAN relaxation of a strained layer in the DFT code (20 atoms): 49 s on 16 vCPUs (Intel Xeon).", "r²SCAN bands and permittivity of a strained layer in the DFT code (20 atoms): 275 s on 16 vCPUs (Intel Xeon).", "r²SCAN, HSE06, dielectric-dependent hybrid and spin–orbit levels of a strained layer in the DFT code (20 atoms): 227 s on 16 vCPUs (Intel Xeon).", "r²SCAN relaxation of a strained layer in the DFT code (20 atoms): 25 s on 16 vCPUs (AMD EPYC).", "r²SCAN bands and permittivity of a strained layer in the DFT code (20 atoms): 334 s on 16 vCPUs (AMD EPYC).", "r²SCAN, HSE06, dielectric-dependent hybrid and spin–orbit levels of a strained layer in the DFT code (20 atoms): 135 s on 16 vCPUs (Intel Xeon).", "r²SCAN relaxation of the superlattice (100 atoms): 119 s on 16 vCPUs (Intel Xeon)."]}